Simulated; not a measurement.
{"material": "amorphous SiO₂/largely crystalline HfO₂ with an oxide layer of 50% Al and 50% Ba", "family": "dipole layers between amorphous silica and largely crystalline hafnia", "design": {"dopant": "Ba", "codopant": "Al", "share": 50}, "added_cations_1e14_per_cm2": {"Al": 3.63, "Ba": 3.63}, "method": "Learned potentials made this structure. NEP89 quenched the two films, and PET-MAD relaxed them, and then, with every mass set to 25 u, melted the middle of the stack at 5000 K, held it at 3200 K for 4.5 ps, cooled it to 1400 K in 9 ps and then to 100 K, and relaxed it. r²SCAN at 500 eV (PAW, Γ point, dipole correction) then relaxed it for up to 12 steps, towards 0.12 eV/Å. Atoms tagged 0 stayed where the potentials put them, and those tagged 2 moved as one body. The undoped stacks' and crystalline oxides' values were calculated beforehand in the DFT code, with the same PAW files. A threshold shift is the vacuum step of a blank, which is the same stack with a layer of HfO₂, less this stack's.", "check_against_measurements": "This method missed its check: for six elements, differences between mean shifts were 0.32 V off, where 0.25 was allowed and predicting no change gives 0.44. That supports a large change's direction, and not its size. The other quantities are unchecked. Measured with Al alone, in other stacks: +40 mV for each 10¹⁴/cm² (Suarez-Segovia et al., IEEE Electron Device Letters), and +0.12 V for 0.56 nm of its oxide (Zheng et al., IEEE Transactions on Electron Devices, 2022). No measured shift was compared for Ba.", "limits": "There is no silicon channel, gate metal or fixed charge, and the layer was put at the interface by hand. The potentials have no explicit long-range electrostatics. PET-MAD's energies favour large dipoles more than r²SCAN's do, so it probably exaggerates differences between layers. The slab's free faces can set its gap. The melt's height is fixed by an assumed volume for each oxide, which the added thickness mostly repeats.", "note": "This is one small glass. Its step scatters from glass to glass by 0.6 to 1.2 V, depending on the layer, so only the mean of many is a prediction. A state's shares are as the DFT code divides it among the atoms, and another division would give other shares.", "zero_of_the_shifts": "The blank only adds HfO₂ to HfO₂, which should shift nothing, yet its vacuum step lies 0.26 ± 0.05 V from that of the stack with no layer, for an unknown cause. So the zero of these shifts is unsure by about that much, and those from the blank were mostly more negative than the measured ones.", "threshold_shift_of_all_cells_V": {"mean": -0.695, "standard_error": 0.081, "cells": 128, "mean_from_the_stack_with_no_layer": -0.43}, "r2SCAN": {"vacuum_step_hafnia_less_silica_eV": -0.95, "slab_gap_eV": 4.352, "highest_filled_state_shares": {"Si": 0.05, "O": 0.94, "Hf": 0.0, "Ba": 0.01, "Al": 0.0}, "lowest_empty_state_shares": {"Si": 0.12, "O": 0.63, "Hf": 0.13, "Ba": 0.08, "Al": 0.03}, "threshold_shift_V": -0.655, "largest_force_left_eV_per_angstrom": 0.078, "dopants": {"Al": {"effective_coordination_number": 4.13, "oxygen_bond_angstrom": 1.783, "share_of_its_oxygens_on_Si": 0.19, "share_of_its_oxygens_on_Hf": 0.75}, "Ba": {"effective_coordination_number": 5.94, "oxygen_bond_angstrom": 2.726, "share_of_its_oxygens_on_Si": 0.59, "share_of_its_oxygens_on_Hf": 0.5}}, "Si_O_Si_bridges": 43, "oxygens_on_one_Si": 10, "O_O_bonds": 0}, "structure_from_the_learned_potentials": {"cell_angstrom": [10.5, 10.5, 29.0], "elements": "Si Si O O Si O O Si O Si Si Si O O O O Si Si O O O O Si O O O O O Si O Si O O O O O Si O Si O Si O O O O O O O O O Si O Si Si Si Si O Si O O O O O Si Si O O O O O O Si O Hf O Hf O O O O O O O O O Hf O Hf Hf O O O O O O Hf Hf O Hf Hf O O O O O O Hf Hf O Hf Hf Hf O O Hf O Hf O O Hf O Hf O O Hf Hf O Hf O O O O O O Hf O O O O Hf O Hf O O Ba O Ba O O O Al O O O Al Ba Ba O Al O O Al", "tags": "011000010001101000101101010110100101011010111000000101110001111011010101222121111121211212211212111121122221112122212222222212112221112211221111111111111111111111", "positions_angstrom": [[4.136, 7.156, 6.378], [8.325, 8.053, 13.35], [7.727, 3.202, 11.295], [8.192, 3.64, 8.696], [0.783, 10.255, 6.03], [3.46, 0.611, 9.062], [5.888, 6.121, 8.596], [4.104, 6.366, 11.756], [10.328, 5.417, 7.974], [1.398, 2.364, 6.523], [1.23, 7.497, 5.949], [3.952, 7.782, 14.509], [9.223, 7.489, 12.056], [1.045, 3.868, 6.099], [4.699, 2.429, 10.47], [9.166, 0.664, 8.895], [3.33, 0.616, 7.454], [4.938, 7.411, 8.993], [4.566, 7.049, 13.158], [4.761, 0.127, 6.915], [7.026, 1.966, 13.57], [9.613, 4.461, 14.518], [5.347, 4.935, 7.574], [3.422, 0.676, 11.869], [4.253, 4.158, 8.483], [7.908, 6.759, 14.207], [7.31, 9.97, 7.131], [0.353, 4.678, 12.171], [8.612, 7.227, 10.565], [4.71, 5.647, 6.258], [8.656, 3.949, 10.176], [0.608, 2.029, 7.904], [0.932, 1.259, 5.394], [0.825, 0.839, 10.368], [3.703, 7.352, 7.936], [4.698, 4.912, 11.23], [5.804, 9.42, 7.199], [5.644, 10.419, 10.796], [10.423, 3.6, 13.391], [8.168, 1.87, 6.749], [10.442, 1.636, 9.359], [9.794, 10.191, 6.626], [8.063, 0.489, 11.572], [7.056, 8.976, 12.851], [2.526, 6.029, 12.061], [0.265, 6.257, 5.505], [1.03, 7.616, 7.578], [5.348, 8.243, 6.131], [2.071, 10.156, 7.048], [5.714, 8.797, 8.703], [7.937, 3.423, 7.122], [10.064, 3.11, 10.133], [8.584, 0.428, 7.373], [4.237, 0.806, 10.518], [4.048, 3.855, 10.082], [1.524, 5.109, 11.108], [6.418, 3.913, 6.946], [10.377, 4.962, 6.412], [2.784, 7.264, 5.521], [4.387, 7.373, 10.523], [2.445, 3.951, 10.441], [8.478, 5.582, 10.445], [9.544, 2.286, 12.926], [0.256, 6.779, 8.743], [7.006, 9.728, 11.373], [7.45, 8.39, 10.479], [2.973, 2.084, 6.825], [9.572, 7.672, 9.342], [0.846, 8.879, 5.178], [1.063, 6.208, 10.033], [8.918, 4.305, 6.168], [8.013, 1.96, 12.33], [3.665, 0.249, 23.757], [10.285, 7.246, 22.294], [6.151, 1.997, 21.994], [5.925, 3.688, 18.144], [6.149, 5.496, 22.001], [4.933, 7.235, 20.155], [1.776, 1.731, 18.768], [4.419, 2.456, 17.899], [2.074, 5.111, 17.774], [9.465, 8.95, 14.086], [0.9, 8.995, 22.002], [7.617, 9.744, 16.296], [0.898, 5.497, 22.007], [9.49, 9.066, 16.173], [2.147, 3.864, 19.931], [2.372, 1.998, 23.386], [2.577, 9.985, 15.978], [8.914, 3.746, 23.762], [8.874, 2.002, 21.798], [4.89, 8.878, 15.263], [10.358, 0.197, 20.203], [3.627, 2.004, 21.802], [7.311, 2.391, 18.495], [10.285, 3.747, 22.291], [9.082, 8.976, 19.725], [9.478, 4.945, 17.734], [8.963, 5.59, 19.581], [8.651, 1.673, 19.709], [6.15, 8.996, 21.998], [6.803, 7.06, 16.622], [6.948, 4.248, 16.389], [3.626, 8.995, 21.805], [3.663, 3.746, 23.76], [8.872, 5.496, 21.805], [2.371, 5.495, 23.39], [3.709, 8.933, 19.464], [3.378, 6.681, 15.545], [6.118, 6.872, 18.584], [2.371, 8.995, 23.389], [0.729, 3.561, 18.343], [8.914, 0.249, 23.752], [8.912, 7.246, 23.764], [7.62, 8.995, 23.386], [5.183, 8.682, 17.971], [10.288, 0.247, 22.285], [6.472, 3.745, 23.812], [3.622, 5.496, 21.804], [7.622, 1.998, 23.382], [3.662, 7.246, 23.759], [5.038, 0.247, 22.287], [6.475, 0.248, 23.812], [1.222, 3.745, 23.818], [3.208, 5.529, 19.639], [7.62, 5.495, 23.389], [4.799, 3.806, 20.093], [3.525, 2.154, 19.65], [1.225, 0.248, 23.812], [1.222, 7.249, 23.822], [6.472, 7.247, 23.814], [10.156, 9.428, 18.059], [4.324, 0.286, 20.099], [2.419, 9.821, 18.007], [5.034, 3.746, 22.286], [8.874, 8.993, 21.804], [10.1, 7.168, 20.21], [2.483, 7.358, 19.552], [0.9, 1.998, 21.998], [5.035, 7.244, 22.288], [0.677, 10.168, 15.747], [8.279, 5.718, 15.935], [7.01, 5.146, 19.226], [9.85, 3.738, 20.056], [1.033, 0.223, 12.622], [2.971, 1.223, 15.262], [4.626, 2.538, 13.453], [3.386, 3.972, 15.435], [9.748, 7.148, 16.205], [1.344, 2.948, 13.798], [3.369, 5.266, 16.588], [0.789, 2.98, 16.456], [4.606, 5.503, 17.912], [9.9, 1.651, 18.157], [2.11, 2.78, 15.406], [8.522, 2.13, 15.985], [0.819, 6.635, 14.23], [2.611, 8.709, 14.267], [0.689, 0.354, 18.56], [7.93, 7.502, 19.028], [7.753, 10.438, 19.725], [6.19, 8.752, 16.452]]}, "structure_after_r2SCAN": {"cell_angstrom": [10.5, 10.5, 29.0], "elements": "Si Si O O Si O O Si O Si Si Si O O O O Si Si O O O O Si O O O O O Si O Si O O O O O Si O Si O Si O O O O O O O O O Si O Si Si Si Si O Si O O O O O Si Si O O O O O O Si O Hf O Hf O O O O O O O O O Hf O Hf Hf O O O O O O Hf Hf O Hf Hf O O O O O O Hf Hf O Hf Hf Hf O O Hf O Hf O O Hf O Hf O O Hf Hf O Hf O O O O O O Hf O O O O Hf O Hf O O Ba O Ba O O O Al O O O Al Ba Ba O Al O O Al", "tags": "011000010001101000101101010110100101011010111000000101110001111011010101222121111121211212211212111121122221112122212222222212112221112211221111111111111111111111", "positions_angstrom": [[4.136, 7.156, 6.378], [8.43, 7.999, 13.284], [7.76, 3.13, 11.288], [8.192, 3.64, 8.696], [0.783, 10.255, 6.03], [3.46, 0.611, 9.062], [5.888, 6.121, 8.596], [4.169, 6.311, 11.727], [10.328, 5.417, 7.974], [1.398, 2.364, 6.523], [1.23, 7.497, 5.949], [4.078, 7.679, 14.461], [9.302, 7.498, 11.96], [1.045, 3.868, 6.099], [4.734, 2.398, 10.438], [9.166, 0.664, 8.895], [3.33, 0.616, 7.454], [4.938, 7.411, 8.993], [4.698, 6.943, 13.12], [4.761, 0.127, 6.915], [7.159, 1.827, 13.557], [9.703, 4.352, 14.434], [5.347, 4.935, 7.574], [3.468, 0.656, 11.857], [4.253, 4.158, 8.483], [8.044, 6.666, 14.084], [7.31, 9.97, 7.131], [0.402, 4.65, 12.114], [8.606, 7.185, 10.529], [4.71, 5.647, 6.258], [8.668, 3.911, 10.176], [0.608, 2.029, 7.904], [0.932, 1.259, 5.394], [0.841, 0.794, 10.342], [3.703, 7.352, 7.936], [4.755, 4.869, 11.185], [5.804, 9.42, 7.199], [5.68, 10.395, 10.798], [10.513, 3.519, 13.292], [8.168, 1.87, 6.749], [10.457, 1.612, 9.357], [9.794, 10.191, 6.626], [8.124, 0.415, 11.503], [7.144, 8.936, 12.842], [2.587, 5.997, 12.023], [0.265, 6.257, 5.505], [1.03, 7.616, 7.578], [5.348, 8.243, 6.131], [2.071, 10.156, 7.048], [5.714, 8.797, 8.703], [7.937, 3.423, 7.122], [10.081, 3.087, 10.111], [8.584, 0.428, 7.373], [4.269, 0.779, 10.502], [4.072, 3.82, 10.067], [1.568, 5.102, 11.066], [6.418, 3.913, 6.946], [10.377, 4.962, 6.412], [2.784, 7.264, 5.521], [4.401, 7.357, 10.519], [2.471, 3.931, 10.405], [8.488, 5.539, 10.451], [9.645, 2.202, 12.825], [0.256, 6.779, 8.743], [7.038, 9.674, 11.36], [7.41, 8.31, 10.468], [2.973, 2.084, 6.825], [9.537, 7.644, 9.291], [0.846, 8.879, 5.178], [1.094, 6.227, 10.019], [8.918, 4.305, 6.168], [8.102, 1.868, 12.287], [3.888, 0.023, 23.616], [10.508, 7.02, 22.152], [6.374, 1.771, 21.852], [6.113, 3.491, 18.022], [6.371, 5.27, 21.859], [5.128, 7.019, 20.019], [1.992, 1.53, 18.574], [4.65, 2.208, 17.752], [2.252, 4.919, 17.67], [9.588, 8.873, 14.017], [1.122, 8.769, 21.86], [7.761, 9.613, 16.223], [1.12, 5.272, 21.865], [9.626, 8.939, 16.095], [2.365, 3.629, 19.804], [2.595, 1.772, 23.244], [2.743, 9.888, 15.864], [9.136, 3.52, 23.621], [9.097, 1.776, 21.656], [4.997, 8.794, 15.21], [10.591, -0.024, 20.064], [3.85, 1.778, 21.66], [7.539, 2.237, 18.376], [10.507, 3.521, 22.149], [9.3, 8.75, 19.596], [9.635, 4.771, 17.589], [9.135, 5.385, 19.44], [8.86, 1.455, 19.572], [6.372, 8.77, 21.857], [6.923, 6.922, 16.475], [7.095, 4.091, 16.268], [3.848, 8.769, 21.663], [3.886, 3.52, 23.618], [9.094, 5.27, 21.664], [2.594, 5.27, 23.249], [3.894, 8.714, 19.354], [3.518, 6.58, 15.499], [6.303, 6.677, 18.442], [2.593, 8.769, 23.247], [0.929, 3.361, 18.227], [9.136, 0.023, 23.611], [9.135, 7.021, 23.622], [7.843, 8.769, 23.245], [5.362, 8.507, 17.883], [10.511, 0.021, 22.144], [6.695, 3.519, 23.67], [3.845, 5.27, 21.662], [7.844, 1.772, 23.241], [3.885, 7.02, 23.617], [5.26, 0.021, 22.146], [6.697, 0.023, 23.67], [1.445, 3.519, 23.676], [3.413, 5.312, 19.528], [7.842, 5.269, 23.247], [5.008, 3.577, 19.945], [3.735, 1.926, 19.498], [1.448, 0.022, 23.67], [1.445, 7.023, 23.68], [6.694, 7.021, 23.673], [10.373, 9.204, 17.941], [4.517, 0.067, 19.96], [2.594, 9.617, 17.884], [5.257, 3.52, 22.145], [9.097, 8.767, 21.662], [10.294, 6.945, 20.069], [2.677, 7.131, 19.45], [1.123, 1.772, 21.857], [5.257, 7.018, 22.146], [0.833, 10.036, 15.668], [8.41, 5.571, 15.802], [7.185, 4.964, 19.098], [10.062, 3.532, 19.902], [1.113, 0.114, 12.592], [3.078, 1.122, 15.108], [4.778, 2.472, 13.392], [3.496, 3.868, 15.294], [9.85, 7.02, 16.102], [1.441, 2.875, 13.667], [3.526, 5.125, 16.481], [0.912, 2.835, 16.317], [4.788, 5.298, 17.777], [10.1, 1.416, 18.02], [2.222, 2.676, 15.258], [8.703, 1.993, 15.896], [0.944, 6.551, 14.191], [2.736, 8.589, 14.176], [0.904, 0.137, 18.418], [8.12, 7.307, 18.876], [7.979, 10.225, 19.578], [6.332, 8.624, 16.368]]}, "run_times": ["melt and quench of 2 cells with the learned potential PET-MAD, 64 runs (162 atoms): 2,515 to 5,271 s each on 4 vCPUs (AMD EPYC, Intel Xeon).", "r²SCAN relaxation, 128 runs (162 atoms): 84 to 915 s each on 16 vCPUs (AMD EPYC, Intel Xeon).", "HSE06 single point, 4 runs (162 atoms): 379 to 1,149 s each on 16 vCPUs (AMD EPYC, Intel Xeon)."]}